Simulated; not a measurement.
{"series": "The ions of Hf(PMe3)X4, in the gas", "what_changes": "the ligand X", "about": "These values are gathered from the members' own records, and the series may have further members that aren't given here. A pair of members is compared in the methods that have both. The methods disagree on it if two put it in opposite orders, each by more than any stated margin, and it's otherwise too close to tell if one is within that margin. Signs are counted likewise. A percentage is null where the mean size is within the margin. Agreement between methods doesn't show that they're right.", "quantities": [{"quantity": "the vertical ionisation energy, in eV", "methods_and_checks": ["Single points in PySCF, in a triple-zeta basis with diffuse functions (quadruple zeta for CCSD(T)), on ωB97X-D3(BJ) structures, with a shared spin–orbit shift and, unless the value is vertical, zero-point energy. A member may never have been made. The check that follows covers only the members that are marked as within it. On 24 measured vertical ionisation energies of transition metals' compounds (d⁰ and d¹⁰ halides and oxides, metallocenes and two carbonyls), ωB97M-V is off by a mean of 0.22 eV (2.3%), which passes the limit of 5% that was set beforehand, as do its trends."], "members": [{"member": "HfF4(PMe3) (X = F)", "ωB97M-V": 9.96, "PBE0-D3(BJ)": 9.73, "r²SCAN-D4": 9.5, "B2GP-PLYP-D3(BJ)": 9.9}, {"member": "HfCl4(PMe3) (X = Cl)", "ωB97M-V": 9.51, "PBE0-D3(BJ)": 9.2, "r²SCAN-D4": 8.98, "B2GP-PLYP-D3(BJ)": 9.41}, {"member": "Hf(OMe)4(PMe3) (X = OMe, methoxo)", "ωB97M-V": 8.6, "PBE0-D3(BJ)": 8.15, "r²SCAN-D4": 7.76, "B2GP-PLYP-D3(BJ)": 8.49}], "agreement": {"margin": 0.05, "all methods": {"on_each_member's_sign": {"agree": 3, "disagree": 0}, "on_each_pair's_order": {"agree": 3, "disagree": 0}}, "PBE0-D3(BJ) against ωB97M-V": {"on_each_member's_sign": {"agree": 3, "disagree": 0}, "on_each_pair's_order": {"agree": 3, "disagree": 0}, "mean_difference": -0.33, "mean_absolute_difference_as_percent_of_the_mean_size": 3.5, "mean_absolute_difference_in_changes_between_members_as_percent_of_their_mean_size": 16.2}, "r²SCAN-D4 against ωB97M-V": {"on_each_member's_sign": {"agree": 3, "disagree": 0}, "on_each_pair's_order": {"agree": 3, "disagree": 0}, "mean_difference": -0.61, "mean_absolute_difference_as_percent_of_the_mean_size": 6.5, "mean_absolute_difference_in_changes_between_members_as_percent_of_their_mean_size": 27.9}, "B2GP-PLYP-D3(BJ) against ωB97M-V": {"on_each_member's_sign": {"agree": 3, "disagree": 0}, "on_each_pair's_order": {"agree": 3, "disagree": 0}, "mean_difference": -0.09, "mean_absolute_difference_as_percent_of_the_mean_size": 1.0, "mean_absolute_difference_in_changes_between_members_as_percent_of_their_mean_size": 3.7}}}, {"quantity": "the adiabatic ionisation energy, in eV", "methods_and_checks": ["Single points in PySCF, in a triple-zeta basis with diffuse functions (quadruple zeta for CCSD(T)), on ωB97X-D3(BJ) structures, with a shared spin–orbit shift and, unless the value is vertical, zero-point energy. A member may never have been made. Each ion has the lowest form that any start reached. Other isomers weren't searched for, and may lie lower. The check that follows covers only the members that are marked as within it. On 23 measured adiabatic ionisation energies of transition metals' compounds (small oxides, carbonyls, Cp compounds and three monofluorides), ωB97M-V is off by a mean of 0.22 eV (2.9%), which passes the limit of 5% that was set beforehand, as do its trends."], "members": [{"member": "HfF4(PMe3) (X = F)", "ωB97M-V": 8.52, "PBE0-D3(BJ)": 8.35, "r²SCAN-D4": 8.23, "B2GP-PLYP-D3(BJ)": 8.5}, {"member": "HfCl4(PMe3) (X = Cl)", "ωB97M-V": 8.47, "PBE0-D3(BJ)": 8.31, "r²SCAN-D4": 8.2, "B2GP-PLYP-D3(BJ)": 8.48}, {"member": "Hf(OMe)4(PMe3) (X = OMe, methoxo)", "ωB97M-V": 7.39, "PBE0-D3(BJ)": 7.19, "r²SCAN-D4": 7.07, "B2GP-PLYP-D3(BJ)": 7.32}], "agreement": {"margin": 0.05, "all methods": {"on_each_member's_sign": {"agree": 3, "disagree": 0}, "on_each_pair's_order": {"agree": 2, "disagree": 0, "too_close_to_tell": 1}}, "PBE0-D3(BJ) against ωB97M-V": {"on_each_member's_sign": {"agree": 3, "disagree": 0}, "on_each_pair's_order": {"agree": 2, "disagree": 0, "too_close_to_tell": 1}, "mean_difference": -0.177, "mean_absolute_difference_as_percent_of_the_mean_size": 2.2, "mean_absolute_difference_in_changes_between_members_as_percent_of_their_mean_size": 3.5}, "r²SCAN-D4 against ωB97M-V": {"on_each_member's_sign": {"agree": 3, "disagree": 0}, "on_each_pair's_order": {"agree": 2, "disagree": 0, "too_close_to_tell": 1}, "mean_difference": -0.293, "mean_absolute_difference_as_percent_of_the_mean_size": 3.6, "mean_absolute_difference_in_changes_between_members_as_percent_of_their_mean_size": 4.4}, "B2GP-PLYP-D3(BJ) against ωB97M-V": {"on_each_member's_sign": {"agree": 3, "disagree": 0}, "on_each_pair's_order": {"agree": 2, "disagree": 0, "too_close_to_tell": 1}, "mean_difference": -0.0267, "mean_absolute_difference_as_percent_of_the_mean_size": 0.4, "mean_absolute_difference_in_changes_between_members_as_percent_of_their_mean_size": 7.1}}}, {"quantity": "the adiabatic electron affinity, in eV", "methods_and_checks": ["Single points in PySCF, in a triple-zeta basis with diffuse functions (quadruple zeta for CCSD(T)), on ωB97X-D3(BJ) structures, with a shared spin–orbit shift and, unless the value is vertical, zero-point energy. A member may never have been made. Each ion has the lowest form that any start reached. Other isomers weren't searched for, and may lie lower. The check that follows covers only the members that are marked as within it. On 36 measured adiabatic electron affinities of transition metals' compounds (mostly oxides and carbonyls, with only two halides), ωB97M-V is off by a mean of 0.20 eV (9.8%), which passes the limit of 12% that was set beforehand, as do its trends."], "members": [{"member": "HfF4(PMe3) (X = F)", "note": "In ωB97M-V the anion lies above the neutral and a free electron, so it's at best metastable.", "ωB97M-V": -0.21, "PBE0-D3(BJ)": -0.12, "r²SCAN-D4": -0.06, "B2GP-PLYP-D3(BJ)": -0.19}, {"member": "HfCl4(PMe3) (X = Cl)", "ωB97M-V": 0.88, "PBE0-D3(BJ)": 0.81, "r²SCAN-D4": 0.81, "B2GP-PLYP-D3(BJ)": 0.74}, {"member": "Hf(OMe)4(PMe3) (X = OMe, methoxo)", "note": "No form of Hf(OMe)4(PMe3)⁻ was found that holds its electron and lies less than 1 eV above Hf(OMe)4(PMe3), in ωB97X-D3(BJ) and without zero-point energy."}], "agreement": {"margin": 0.05, "all methods": {"on_each_member's_sign": {"agree": 2, "disagree": 0}, "on_each_pair's_order": {"agree": 1, "disagree": 0}}, "PBE0-D3(BJ) against ωB97M-V": {"on_each_member's_sign": {"agree": 2, "disagree": 0}, "on_each_pair's_order": {"agree": 1, "disagree": 0}, "mean_difference": 0.01, "mean_absolute_difference_as_percent_of_the_mean_size": 14.7, "mean_absolute_difference_in_changes_between_members_as_percent_of_their_mean_size": 14.7}, "r²SCAN-D4 against ωB97M-V": {"on_each_member's_sign": {"agree": 2, "disagree": 0}, "on_each_pair's_order": {"agree": 1, "disagree": 0}, "mean_difference": 0.04, "mean_absolute_difference_as_percent_of_the_mean_size": 20.2, "mean_absolute_difference_in_changes_between_members_as_percent_of_their_mean_size": 20.2}, "B2GP-PLYP-D3(BJ) against ωB97M-V": {"on_each_member's_sign": {"agree": 2, "disagree": 0}, "on_each_pair's_order": {"agree": 1, "disagree": 0}, "mean_difference": -0.06, "mean_absolute_difference_as_percent_of_the_mean_size": 14.7, "mean_absolute_difference_in_changes_between_members_as_percent_of_their_mean_size": 14.7}}}, {"quantity": "the peak of the total cross section for ionisation by electrons, in Å²", "methods_and_checks": ["The binary-encounter-Bethe (BEB) model, on PySCF's Hartree–Fock orbitals with its threshold moved to DFT's ionisation energy, or on G₀W₀'s levels from ωB97X-D3(BJ). Both have core potentials beyond Ne. On 1 measured peak cross section of a transition metal's compound, BEB on Hartree–Fock's levels is off by 0.30 Å² (2.0%), but that is too few to judge."], "members": [{"member": "HfF4(PMe3) (X = F)", "BEB on Hartree–Fock's levels": 17.5, "BEB on G₀W₀'s levels": 20.6}, {"member": "HfCl4(PMe3) (X = Cl)", "BEB on Hartree–Fock's levels": 27.1, "BEB on G₀W₀'s levels": 31.1}, {"member": "Hf(OMe)4(PMe3) (X = OMe, methoxo)", "BEB on Hartree–Fock's levels": 33.1, "BEB on G₀W₀'s levels": 38.8}], "agreement": {"BEB on G₀W₀'s levels against BEB on Hartree–Fock's levels": {"on_each_member's_sign": {"agree": 3, "disagree": 0}, "on_each_pair's_order": {"agree": 3, "disagree": 0}, "mean_difference": 4.27, "mean_absolute_difference_as_percent_of_the_mean_size": 16.5, "mean_absolute_difference_in_changes_between_members_as_percent_of_their_mean_size": 16.7}}}, {"quantity": "the mean static electronic polarisability, in Å³", "methods_and_checks": ["ωB97M-V without its VV10 term, in PySCF, with all electrons in x2c-TZVPPall and diffuse functions. The polarisability is the electronic part alone, from the dipole in small static fields. The check that follows covers only the members that are marked as within it. On 16 measured polarisabilities (of hydrides, halides, three metallocenes and OsO4), ωB97M-V is off by a mean of 0.31 Å³ (3.6%), which passes the limit of 6% that was set beforehand, as do its trends."], "members": [{"member": "HfF4(PMe3) (X = F)", "ωB97M-V": 14.7}, {"member": "HfCl4(PMe3) (X = Cl)", "ωB97M-V": 23.7}, {"member": "Hf(OMe)4(PMe3) (X = OMe, methoxo)", "ωB97M-V": 26.2}]}]}